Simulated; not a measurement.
{"formula": "Y4Al2P", "space_group": "C2/m", "property": "a calculation that gave no result", "of": {"calculation": "magnetocrystalline anisotropy", "settings": {"functional": "r2SCAN", "self-consistent": false}}, "method": {"name": "magnetocrystalline anisotropy, for the crystal as relaxed in r²SCAN", "program": "dft"}, "caution": "The crystal's structure or ground state is in some doubt; see the notes after the results.", "structure": {"cell": {"a": 12.103, "b": 4.152, "c": 8.711, "beta": 123.58}, "sites": [["Y", "4i", 0.0884, 0, 0.3667], ["Y", "4i", 0.3261, 0, 0.9178], ["Al", "4i", 0.3786, 0, 0.3431], ["P", "2a", 0, 0, 0]], "relaxed_in": "r²SCAN", "starting_structure": "a calculated one from the Alexandria database"}, "ground_state": {"method": "r²SCAN", "program": "dft", "energy_above_hull_meV_per_atom": 66, "magnetic_order": "ferromagnetic", "kind_of_order_is_decided_in_this_method": false}, "notes_on_the_results": {"notes": ["The anisotropy is not settled, since the spins' response to spin–orbit coupling could not be solved.", "The remaining notes are on the crystal's structure and ground state.", "The magnetic order is undecided, since a rougher run with opposed spins, which are slight within the atomic spheres, ended near or below parallel spins and wasn't followed up. DFT often gives a metal weak moments that the real one lacks, so this one's may not be real."]}, "run_times": {"this_calculation": ["r²SCAN single point with force-theorem magnetic anisotropy, stopped by an error, 2 runs (7 atoms, 225 k-points, spin-polarised): 41 to 88 s each on 16 vCPUs."]}}